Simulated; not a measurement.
{"formula": "SbSF", "space_group": "Pnma", "property": "refractive index and optical absorption", "method": {"name": "r²SCAN+rVV10 by independent particles, moved to HSE06's gap, without excitons, local fields, phonons or spin–orbit coupling", "program": "dft", "known_error": "In our tests on 54 crystals with direct gaps over 1.2 eV, it missed the refractive index measured below the gap by 3% on average, while Abbe numbers were about a quarter too high, and absorption near the edge was often only half the measured."}, "notes": ["Local fields would lower the index and the absorption most for light polarised perpendicular to its chains. If p, d or f levels of Sb form a band edge, spin–orbit coupling mixes them, which can brighten a weak or forbidden transition, though not one that parity forbids, and can shrink the spread between polarisations.", "The onsets share the error of HSE06's gap. In our tests on 150 semiconductors to which it gave 1 to 4 eV, HSE06 missed the measured gap by 0.3 eV on average, and was up to about 1 eV too narrow in ionic ones.", "The remaining notes are on the crystal's structure and ground state.", "The gap in r²SCAN+rVV10 is typically 20 to 30% too narrow, by our tests."], "caution": "Some of these results are doubtful; see the notes after them.", "values": {"refractive_index_at_long_wavelengths": 2.66, "electronic_permittivity": 7.1, "refractive_index_at_589_nm": 2.93, "refractive_index_at_589_nm_by_polarisation": {"along a": 2.84, "along b": 2.88, "along c": 3.06}, "birefringence_at_long_wavelengths": 0.097, "birefringence_at_589_nm": 0.22, "abbe_number": null, "onset_of_direct_absorption_at_1_per_μm_eV": 2.24, "onset_above_band_gap_eV": 0.18, "onset_of_direct_absorption_at_10_per_μm_eV": 3.27, "direct_absorption_at_589_nm_per_μm": 0, "efficiency_of_an_ideal_solar_cell_0.5_μm_thick_by_direct_absorption_percent": 15.8}, "structure": {"cell": {"a": 5.779, "b": 3.716, "c": 10.72}, "sites": [["Sb", "4c", 0.148, 0.25, 0.132], ["S", "4c", 0.2527, 0.25, 0.4627], ["F", "4c", 0.008, 0.25, 0.7752]], "relaxed_in": "r²SCAN+rVV10", "starting_structure": "a calculated one from the Open Quantum Materials Database"}, "ground_state": {"method": "r²SCAN+rVV10", "program": "dft", "energy_above_hull_meV_per_atom": 78, "magnetic_order": "none"}, "notes_on_the_results": {"notes": ["Every transition is moved up by 0.46 eV, which makes the least direct gap 2.18 eV, as in HSE06. The band gap in HSE06 is 2.06 eV, and without phonons nothing is absorbed between the two.", "The transition across r²SCAN+rVV10's least direct gap, at Γ, is forbidden or nearly so: its Kane energy 2|p|²/m is under 0.01 eV. The first transition at that point whose mean Kane energy is 1 eV or more lies 0.93 eV higher.", "Some polarisation reaches 1 per μm at 2.20 eV, and at 2.93 eV all of them do, a spread of 0.73 eV. By axis, it is first reached at 2.34 eV along a, 2.93 eV along b and 2.20 eV along c.", "Up to 9 eV, the mean ε₂, smoothed by 0.1 eV, has a peak of 14 at 5.5 eV.", "The mean index rises by 0.2152 from 656 to 486 nm, for an Abbe number of 9.0, which doesn't count, since the crystal absorbs at or near those wavelengths.", "Sunlight (AM1.5G) offers 13.2 mA/cm² above the band gap of 2.06 eV, of which a film 500 nm thick on a mirror, with no reflection at its front, absorbs 9.8 by direct transitions. With only the radiative loss of a perfect absorber with that gap, a film's efficiency would be 15.8%.", "Spin–orbit coupling, which is left out, narrows the least direct gap by 0.05 eV, and may move the onsets by as much."]}, "run_times": {"this_property": ["HSE06 single point with band energies (12 atoms, 48 k-points, bands at 1 k-point): 14 s on 16 vCPUs (AMD EPYC).", "r²SCAN+rVV10 single point with independent-particle optics (12 atoms, 72 k-points, 102 bands, k·p interpolation between the k-points): 43 s on 4 vCPUs (AMD EPYC).", "r²SCAN+rVV10 single point with independent-particle optics (12 atoms, 72 k-points, 1 k-point for the optics, 20 empty bands): 21 s on 4 vCPUs (AMD EPYC).", "Together these used 8.0 vCPU-minutes."]}}